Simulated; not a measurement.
{"fragment": "Co(iPr-dad)2", "formula": "CoC16H32N4", "covered_by": "CH3*, 4 in the cell, or 2.6 a nm²", "abbreviations": {"iPr-dad": "1,4-diisopropyl-1,4-diazabutadiene, C8H16N2"}, "face": "CoSi(100)", "about": "Part of a network of reactions for the thermal atomic layer deposition of CoSi on itself. The slab was cut from the crystal at rev-vdW-DF2's lattice (a = 4.419 Å), and is 7.5 Å thick, with its lowest 50% of atoms held and Co and Si outermost. In rev-vdW-DF2 it had the lowest surface energy, by only 1 to 3%, of 29 endings of 6 low-index faces that aren't polar, each in its smallest cell, at chemical potentials midway between those of the film's equilibria with its two neighbouring solids. In rev-vdW-DF2's tests of this slab with Cl, CO and an adatom, a finer k-mesh than the energies' moved an energy of adsorption by up to 0.008 eV (0.5%), a wider cell (where the site was the same) by 0.005 eV (0.3%), and more held layers by 0.01 eV (0.7%), where the percentages are of those energies' mean size. The clean slab has no moment in rev-vdW-DF2, but r²SCAN+rVV10 has a magnetic state that is 20 meV an atom lower, which isn't used.", "method": "Plane-wave PAW DFT in our DFT code. rev-vdW-DF2 made the structures and vibrations, from starts that learned potentials proposed, and r²SCAN+rVV10, optB88-vdW and RPBE are single points on those structures. optB88-vdW is close kin to rev-vdW-DF2, so their agreement shows little. RPBE has no dispersion, so it binds large fragments too weakly, to the slab and to each other. A star marks what is adsorbed. Energies are electronic, with no zero-point energy unless they say so. PET-MAD ran with D3 dispersion. The slab is Co64Si64, with its lowest 64 atoms held, in a cell of 1.56 nm² by 30 Å, with a dipole correction. Its k-mesh is 2×2 shifted for structures and 2×2 shifted for energies, which are extrapolated from a Gaussian smearing of 0.2 eV. Each energy had a search for lower electronic states. rev-vdW-DF2's also tested for a magnet, and the other methods have spin only where it found one. In a bond or a structure the slab's atoms are marked (s) and the layer's (l), and z is from the slab's highest atom under the layer alone. Atoms count as bonded within 1.22 times the sum of their covalent radii plus 0.1 Å, and hollows of different stacking aren't told apart. Wavenumbers are with the slab held still, so by the reduced mass the stretch of a bond to one of its atoms is too low, by up to about half where that atom is much the lighter. The layer is held still too, so the stretch of a heavy atom's bond to one of its light atoms can be several times too low. The layer's copies are spectators, and whatever the equation names is added to them. Every structure has that same count, which stay whole on the slab but are arranged anew, and its energy is taken against the layer alone, as its own search arranged it, which needn't be the lowest way. What is added can squeeze the spectators into the rest of a small cell, which can cost more than on a wide face at this coverage. Only a metal atom that is added, bare or in a complex, may bond to spectators, and not if one of its ligands is their like. Any other bond to one counts as another species, and so as another step. Whether such a layer would form, or last at a process's temperature, isn't tested here.", "the_layer_alone_in_rev-vdW-DF2": {"copies_by_their_bonds": {"C to 1 Co and 1 Si; H to 1 Co": 4}}, "known_errors": ["Against 9 binding energies of H, O and small molecules on Ru, Rh and Ir, derived from measurements, the mean absolute error was 0.33 eV (29% of the mean size) in rev-vdW-DF2, 0.49 (43%) in r²SCAN+rVV10, 0.33 (29%) in optB88-vdW and 0.29 (25%) in RPBE. In rev-vdW-DF2, all of them were too strong. RPBE's error is mostly that of NH₃ and two alkanes, which it binds too weakly or not at all. In rev-vdW-DF2, 7 differences between them of over 0.2 eV (0.61 on average) were 25% off, and 100% had the right sign. So rev-vdW-DF2 missed our pass mark (0.2 eV and 25%, with differences under 50% off and 85% right in sign). Trends between faces are barely tested. No measured case had a halogen, a precursor or a large ligand, or was on Mo or a compound.", "In all 26 whole reactions that were checked against tabulated enthalpies (of metal halides, carbonyls and RuO₄), all four methods put the way from the gaseous precursor to the film too far uphill, by a mean 1.6 to 1.9 eV a molecule (47% to 57% of the mean size). Their spread doesn't show this error, and how it's shared among the steps is unknown.", "That check is of clean faces. Among spectators only two values were checked, water's binding among O on Ru and CO's barrier to burning among O on Rh (with 0.44 of a layer, against the measured 0.5), and the mean absolute error was 0.18 eV (20% of the mean size) in rev-vdW-DF2, 0.33 (37%) in r²SCAN+rVV10, 0.18 (21%) in optB88-vdW and 0.27 (30%) in RPBE. These are too few for a pass.", "A lower arrangement may exist. A fragment that is no step's reactant has seldom had such a start.", "Of 161 random states and tops on covered faces, a search twice as long from another seed found one lower by over 0.1 eV for 29 (18%), by 1.12 eV at most, and only a higher one for 25. It found one for 1 of the 2 that had none.", "In 14 random cases with no spin in the narrower cells, VASP's r²SCAN+rVV10 gave the saddles' heights over their two ends within 0.008 eV of this program's on average (1.0% of their mean size), and 0.04 eV at worst."], "search": "The learned potential PET-MAD relaxed 56 starts, and then 32 changes to the lowest. The starts brought the free molecule down onto the layer or into a hole in it, or took its poses from the clean face, so a lower form may lie behind a barrier. Another learned potential relaxed the lowest again. DFT relaxed 5 of the proposed structures.", "reaction": "Co(iPr-dad)2(g) → Co(iPr-dad)2*", "its_energy_eV": {"covered": {"rev-vdW-DF2": -1.76, "r²SCAN+rVV10": -1.59, "optB88-vdW": -2.02, "RPBE": 0.98, "range": "3.00 eV, 189% of their mean size (0.43 eV without RPBE)", "signs": "differ, but only by RPBE's"}, "clean": {"rev-vdW-DF2": -2.17, "r²SCAN+rVV10": -2.12, "optB88-vdW": -2.29, "RPBE": 0.75}}, "rise_from_the_clean_face_eV": {"rev-vdW-DF2": 0.4, "r²SCAN+rVV10": 0.53, "optB88-vdW": 0.27, "RPBE": 0.22, "range": "0.31 eV, 87% of their mean size (0.26 eV without RPBE)", "signs": "agree"}, "in_rev-vdW-DF2": {"bonded": "C to 1 Co", "bonded_on_the_clean_face": "H to 1 Co; N to 1 Si; C to 1 Co", "bonds_to_the_slab_Å": {"C41–Co(s)": [2.16]}, "own_bonds_Å": {"C2–C6": 1.53, "C6–C8": 1.53, "Co1–N12": 1.85, "C6–N12": 1.47, "N12–C13": 1.34, "C13–C15": 1.39, "Co1–N17": 1.87, "C15–N17": 1.34, "N17–C18": 1.47, "C18–C20": 1.53, "C18–C24": 1.53, "C28–C32": 1.53, "C32–C34": 1.53, "Co1–N38": 1.88, "C32–N38": 1.47, "N38–C39": 1.31, "C39–C41": 1.44, "Co1–N43": 1.84, "C41–N43": 1.4, "N43–C44": 1.47, "C44–C46": 1.53, "C44–C50": 1.54}, "bader_charge_e": -0.04, "bader_charges_e": {"Co1": 0.97, "C2": 0.02, "C6": 0.35, "C8": 0.03, "N12": -1.03, "C13": 0.43, "C15": 0.44, "N17": -1.05, "C18": 0.34, "C20": 0.01, "C24": 0.01, "C28": 0.02, "C32": 0.35, "C34": 0.01, "N38": -1.11, "C39": 0.53, "C41": 0.23, "N43": -0.98, "C44": 0.34, "C46": 0.03, "C50": 0.01}, "work_function_eV": {"the_layer_alone": 4.27, "with_it": 3.54}, "moment_of_the_cell_μB": 0.34, "wavenumbers_cm-1": "34 41 47 53 62 66 71 74 80 85 97 108 113 123 142 144 163 170 181 214 224 228 235 246 250 253 258 265 269 292 304 310 318 330 361 377 395 400 411 417 445 456 478 484 504 515 525 568 590 603 625 649 686 695 716 803 815 820 829 850 856 887 894 896 901 905 920 922 928 940 946 999 1014 1044 1055 1076 1080 1094 1103 1105 1113 1113 1131 1134 1149 1153 1157 1160 1207 1245 1264 1271 1276 1288 1293 1305 1306 1309 1317 1330 1338 1341 1350 1351 1358 1361 1363 1376 1387 1390 1406 1411 1421 1426 1430 1432 1433 1433 1439 1440 1441 1444 1453 1455 1456 1461 1511 2608 2745 2794 2910 2916 2927 2930 2939 2945 2946 2950 2953 2962 2964 2984 2985 2987 2996 3002 3003 3006 3006 3010 3014 3016 3017 3019 3020 3067 3070 3079 3099", "to_the_nearest_spectators_Å": ["H42–H(l) 2.17", "H31–H(l) 2.26", "H47–H(l) 2.28"], "structure_Å": "Co1 0.00 0.00 3.88; C2 0.42 2.09 7.47; H3 1.28 2.56 7.95; H4 -0.21 1.66 8.26; H5 -0.17 2.87 6.96; C6 0.89 1.02 6.47; H7 1.59 1.49 5.77; C8 1.65 -0.11 7.18; H9 1.00 -0.63 7.90; H10 2.52 0.29 7.72; H11 2.00 -0.85 6.44; N12 -0.21 0.49 5.65; C13 -1.28 -0.03 6.27; H14 -1.44 0.04 7.35; C15 -2.14 -0.72 5.41; H16 -3.11 -1.11 5.70; N17 -1.65 -0.83 4.16; C18 -2.53 -1.34 3.09; H19 -1.86 -1.60 2.25; C20 -3.33 -2.58 3.48; H21 -2.68 -3.36 3.91; H22 -3.82 -3.00 2.59; H23 -4.12 -2.35 4.21; C24 -3.45 -0.22 2.61; H25 -4.12 -0.61 1.78; H26 -4.14 0.10 3.41; H27 -2.89 0.65 2.25; C28 -0.64 3.23 2.91; H29 -0.51 3.21 1.80; H30 -1.45 2.53 3.18; H31 -0.94 4.25 3.17; C32 0.66 2.85 3.60; H33 0.46 2.85 4.68; C34 1.77 3.87 3.33; H35 2.73 3.56 3.78; H36 1.92 4.04 2.25; H37 1.48 4.84 3.77; N38 1.01 1.46 3.27; C39 1.97 1.15 2.42; H40 2.61 1.90 1.96; C41 2.11 -0.25 2.14; H42 3.14 -0.61 2.07; N43 1.20 -1.00 2.91; C44 1.51 -2.42 3.11; H45 1.37 -2.94 2.13; C46 0.59 -3.06 4.14; H47 0.86 -4.11 4.28; H48 -0.46 -3.01 3.83; H49 0.68 -2.55 5.11; C50 2.97 -2.64 3.55; H51 3.18 -2.08 4.47; H52 3.14 -3.71 3.75; H53 3.70 -2.35 2.78; Co(s) 2.00 -0.48 0.00; H(l) 4.89 0.66 2.21; H(l) -3.04 4.45 2.35; H(l) 0.08 -5.09 2.37"}, "doubts": ["Some of these results are doubtful; see the notes after them."], "notes_on_the_results": {"doubts": ["Co(iPr-dad)2* has a moment, but r²SCAN+rVV10 would make the whole slab a magnet. So that method ran without spin, and its energy includes rev-vdW-DF2's change with spin, of -0.01 eV.", "Co(iPr-dad)2* had the program's warning on its electronic state: changed order.", "Co(iPr-dad)2* on the clean face has a moment, but r²SCAN+rVV10 would make the whole slab a magnet. So that method ran without spin, and its energy includes rev-vdW-DF2's change with spin, of -0.00 eV."]}, "run_times": ["a search for a fragment's layers with the learned potential PET-MAD (224 atoms): 8,632 s on 16 vCPUs (AMD EPYC).", "anneals by molecular dynamics, and relaxations with a learned potential, and not DFT (144 atoms): 130 s on one shared H100.", "relaxations with a learned potential, and not DFT, 2 runs (144 to 197 atoms): 1 to 2 s each on one shared H100.", "rev-vdW-DF2 relaxation of a slab in our DFT code, 9 runs (144 to 197 atoms): 135 to 2,758 s each on 16 vCPUs (AMD EPYC, Intel Xeon).", "rev-vdW-DF2 single point on a slab in our DFT code, with a search for lower electronic states, 6 runs (144 to 197 atoms): 79 to 7,434 s each on 16 vCPUs (AMD EPYC, Intel Xeon).", "a search for a fragment's poses with the learned potential PET-MAD (181 atoms): 3,180 s on 16 vCPUs (Intel Xeon).", "a search for a fragment's poses among spectators with the learned potential PET-MAD (197 atoms): 1,583 s on 16 vCPUs (Intel Xeon).", "r²SCAN+rVV10 single point on a slab in our DFT code, with a search for lower electronic states, 2 runs (144 to 197 atoms): 293 to 568 s each on 16 vCPUs (AMD EPYC, Intel Xeon).", "optB88-vdW single point on a slab in our DFT code, with a search for lower electronic states, 2 runs (144 to 197 atoms): 86 to 1,202 s each on 16 vCPUs (AMD EPYC, Intel Xeon).", "RPBE single point on a slab in our DFT code, with a search for lower electronic states, 2 runs (144 to 197 atoms): 82 to 929 s each on 16 vCPUs (AMD EPYC, Intel Xeon).", "rev-vdW-DF2 force constants of an adsorbate by finite differences in our DFT code, 9 runs (197 atoms): 1,389 to 5,136 s each on 16 vCPUs (AMD EPYC, Intel Xeon)."]}